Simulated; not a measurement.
{"formula": "Ba2Zn3InGe4", "space_group": "P-4m2", "property": "plasma frequency and Fermi velocity", "method": {"name": "r²SCAN", "program": "The DFT code and BoltzTraP2 26.3.1", "known_error": "In our tests on 28 metals, its plasma frequencies missed the measured ones by 13% in the median and were mostly too high, most of all in the magnets Fe and FeSn, at 1.7 and 2.6 times the measured."}, "notes": ["BoltzTraP2 interpolated the bands from 3969 irreducible k-points. The sums over the Fermi surface are at 300 K, without spin–orbit coupling. The plasma frequency is Drude's, unscreened. All electrons are taken to have one mean free path λ, which isn't calculated. Correlations that make electrons heavier are left out."], "values": {"plasma_frequency_eV": 4.58, "rms_fermi_velocity_1e5_m_per_s": 9.36, "resistivity_times_mean_free_path_1e-16_ohm_m2": 25.8, "lowest_plasma_frequency_eV": 0.89, "highest_plasma_frequency_eV": 5.57, "resistivity_times_mean_free_path_along_best_axis_1e-16_ohm_m2": 17.7, "resistivity_times_mean_free_path_along_worst_axis_1e-16_ohm_m2": 339}, "structure": {"cell": {"a": 4.603, "c": 10.76}, "sites": [["Ba", "2g", 0, 0.5, 0.2595], ["Zn", "1a", 0, 0, 0], ["Zn", "2g", 0, 0.5, 0.6193], ["In", "1b", 0.5, 0.5, 0], ["Ge", "1c", 0.5, 0.5, 0.5], ["Ge", "1d", 0, 0, 0.5], ["Ge", "2g", 0, 0.5, 0.8591]], "relaxed_in": "r²SCAN", "starting_structure": "a calculated one from the Alexandria database"}, "ground_state": {"method": "r²SCAN", "program": "dft", "energy_above_hull_meV_per_atom": 19, "magnetic_order": "none"}, "notes_on_the_results": {"notes": ["The plasma frequency is 5.57 eV in the ab plane and 0.89 along c, with a root mean square of 4.58. On their own k-mesh, these sums have 0.21 states per eV and atom at the Fermi level.", "The resistivity times λ is 17.7 × 10⁻¹⁶ Ω m² in the ab plane and 339 along c, with a harmonic mean of 25.8."]}, "run_times": {"this_property": ["r²SCAN single point with band energies (10 atoms, 196 k-points, bands at 40 k-points): 23 s on 4 vCPUs (AMD EPYC).", "r²SCAN single point with band energies, 11 runs (10 atoms, 196 k-points): from 16 s (bands at 105 k-points) to 80 s (bands at 1,984 k-points) on 16 vCPUs (AMD EPYC), summing to 7.9 min.", "BoltzTraP2, band interpolation and Boltzmann transport, 5 runs (10 atoms): from 5 s (5 bands, 228 irreducible k-points) to 14 s (5 bands, 1,470 irreducible k-points) on 4 vCPUs (AMD EPYC), summing to 38 s.", "BoltzTraP2, band interpolation and Boltzmann transport (10 atoms, 5 bands, 3,969 irreducible k-points): 2.0 min on 32 vCPUs (AMD EPYC).", "Together these used 3.3 vCPU-hours."]}}